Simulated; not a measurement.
{"formula": "Ti5V(PO4)6", "space_group": "P1", "property": "refractive index and optical absorption", "method": {"name": "r²SCAN+U by independent particles, moved to HSE06's gap, without excitons, local fields, phonons or spin–orbit coupling", "program": "dft", "known_error": "We have no test on magnets, and in our tests on 54 other crystals with direct gaps over 1.2 eV, it missed the refractive index measured below the gap by 3% on average."}, "notes": ["HSE06 can hold up moments and open a false gap in a compound that is really a metal, as many with one d electron or a mixed valence are.", "The onsets share the error of HSE06's gap. In our tests on seven magnetic oxides of Ti or V, HSE06's gap was 0.9 to 2.2 eV wider than the measured one.", "The remaining notes are on the crystal's structure and ground state.", "In our tests on oxides, the gap in r²SCAN with a U missed measured ones by 0.5 eV on average, and was about as often too wide as too narrow.", "r²SCAN+U can choose the wrong magnetic order, or give one to a crystal that really has none.", "With a U, an order of the d orbitals can distort a crystal far more than it really does."], "caution": "Some of these results are doubtful; see the notes after them.", "structure": {"cell": {"a": 8.364, "b": 8.408, "c": 8.456, "alpha": 61.93, "beta": 62.29, "gamma": 62.3}, "sites": [["Ti", "1a", 0, 0, 0], ["Ti", "1a", 0.1412, 0.1419, 0.1413], ["Ti", "1a", 0.3562, 0.3578, 0.3539], ["Ti", "1a", 0.4977, 0.4999, 0.4968], ["Ti", "1a", 0.6401, 0.6393, 0.6393], ["V", "1a", 0.8548, 0.8587, 0.8562], ["P", "1a", 0.0398, 0.748, 0.4559], ["P", "1a", 0.2455, 0.5468, 0.9532], ["P", "1a", 0.4558, 0.0401, 0.7458], ["P", "1a", 0.5462, 0.9564, 0.2457], ["P", "1a", 0.7476, 0.457, 0.0392], ["P", "1a", 0.9547, 0.2456, 0.5439], ["O", "1a", 0.0511, 0.9051, 0.2573], ["O", "1a", 0.0914, 0.747, 0.9391], ["O", "1a", 0.1087, 0.3189, 0.5039], ["O", "1a", 0.1722, 0.3938, 0.9922], ["O", "1a", 0.2415, 0.5964, 0.4353], ["O", "1a", 0.255, 0.0513, 0.9006], ["O", "1a", 0.3171, 0.5043, 0.1081], ["O", "1a", 0.395, 0.9953, 0.1704], ["O", "1a", 0.3994, 0.5634, 0.7562], ["O", "1a", 0.4383, 0.24, 0.594], ["O", "1a", 0.4973, 0.8875, 0.6727], ["O", "1a", 0.5021, 0.1098, 0.3191], ["O", "1a", 0.5619, 0.7567, 0.3986], ["O", "1a", 0.5947, 0.4383, 0.2368], ["O", "1a", 0.6081, 0.9997, 0.8206], ["O", "1a", 0.6754, 0.497, 0.8857], ["O", "1a", 0.7477, 0.9454, 0.0932], ["O", "1a", 0.7543, 0.3984, 0.5613], ["O", "1a", 0.8175, 0.6124, 0.0005], ["O", "1a", 0.8883, 0.6724, 0.4932], ["O", "1a", 0.9026, 0.2571, 0.0541], ["O", "1a", 0.9426, 0.0896, 0.7427], ["O", "1a", 0.995, 0.1744, 0.3911], ["O", "1a", 0.9982, 0.8166, 0.6099]], "relaxed_in": "r²SCAN+U (U = 1.4 eV on Ti and 1 eV on V)", "starting_structure": "a calculated one from the Alexandria database"}, "values": {"refractive_index_at_long_wavelengths": 1.98, "electronic_permittivity": 3.98, "refractive_index_at_589_nm": 1.59, "refractive_index_at_589_nm_by_polarisation": {"at 34° from c": 1.1, "at 56° from a": 1.83, "at 56° from c": 1.85}, "birefringence_at_long_wavelengths": 0.592, "birefringence_at_589_nm": 0.756, "abbe_number": null, "onset_of_direct_absorption_at_1_per_μm_eV": 1.45, "onset_above_band_gap_eV": 0.0, "onset_of_direct_absorption_at_10_per_μm_eV": 1.55, "direct_absorption_at_589_nm_per_μm": 3.7, "efficiency_of_an_ideal_solar_cell_0.5_μm_thick_by_direct_absorption_percent": 22.2}, "ground_state": {"method": "r²SCAN+U", "program": "dft", "energy_above_hull_meV_per_atom": 51, "magnetic_order": "antiferromagnetic", "kind_of_order_is_decided_in_this_method": false}, "notes_on_the_results": {"notes": ["Every transition is moved up by 0.85 eV, which makes the least direct gap 1.45 eV, as in HSE06. That is also its band gap.", "The transition across r²SCAN+U's least direct gap is forbidden or nearly so: its Kane energy 2|p|²/m is under 0.01 eV. No transition at that point up to 3.0 eV higher has a mean Kane energy of 1 eV.", "Some polarisation reaches 1 per μm at 1.45 eV, and at 2.24 eV all of them do, a spread of 0.79 eV. The first polarisation lies at 31° from a and the last at 21° from a, 42° apart. In between, the strongest absorption falls back to 0.00 per μm, at 2.02 eV.", "Up to 8 eV, the mean ε₂, smoothed by 0.1 eV, has peaks of 7.0 at 1.6 eV, 0.35 at 3.7 eV and 2.2 at 6.4 eV.", "Light of 589 nm lies above the direct gap, so the index there is the real part of a complex one, which we haven't tested and which can change fast with the wavelength. The mean index rises by 0.1330 from 656 to 486 nm, for an Abbe number of 4.3, which doesn't count, since the crystal absorbs at or near those wavelengths.", "The mean indices, the absorption, its onsets and the efficiency are from n and k averaged over the three principal polarisations, whose permittivities are the eigenvalues of the complex tensor. The electronic permittivity is the mean of those eigenvalues in the static limit, and so needn't be the mean index squared. At 589 nm the three polarisations have indices of 1.10, 1.84 and 1.85, and coefficients 4πk/λ of 11, 0.16 and 0.41 per μm. The onsets that are given for single polarisations are for linear ones, which needn't be these. Where the polarisations differ much, a real film or powder can be far from their mean, depending on its grains' size and orientation.", "Sunlight (AM1.5G) offers 30.9 mA/cm² above the band gap of 1.45 eV, of which a film 500 nm thick on a mirror, with no reflection at its front, absorbs 21.1. With only the radiative loss of a perfect absorber with that gap, a film's efficiency would be 22.2%. That is as uncertain as the absorption near the edge.", "At photon energies where a polarisation has a negative ε₁ and an ε₂ under 0.05, it reflects light and hardly absorbs it, so its k counts as zero in the absorption, the onsets and the efficiency. That holds for a uniform film, and for these smeared lines, which have no far tails. Lines with tails could absorb much of that light, and so could a film of very fine grains, unless all three ε₁ are negative. Counting that k would raise the efficiency from 22.2 to 25.6%. Part of the solar current comes from photon energies at which a polarisation has a negative ε₁, and a flat face would reflect over 90% of its light. Leaving those k out would lower the efficiency from 22.2 to 18.2%.", "The shift exceeds the gap that it corrects, so the strength of the absorption near the edge is uncertain. Where that absorption is strong, the index is uncertain too, even at long wavelengths. In a magnet one shift for all transitions is crude, and those within an ion's own shell, which colour many such crystals, are missing.", "The remaining notes are on the crystal's structure and ground state.", "The crystal's structure is within 0.1 Å of space group R3.", "The crystal's relaxation began in space group R3 with 36 atoms in the primitive cell, and didn't keep that symmetry.", "The magnetic order is undecided, since the lowest states are too close to rank with confidence.", "Against the structure on which the magnetic orders were first compared, the lowest one's relaxation strains the crystal by up to 1.8% and shifts atoms by up to 0.14 Å."]}, "run_times": {"this_property": ["HSE06 single point with band energies (72 atoms, 8 k-points, bands at 4 k-points, spin-polarised): 3.2 min on 32 vCPUs (AMD EPYC).", "r²SCAN+U single point with independent-particle optics (72 atoms, 54 k-points, 504 bands, k·p interpolation between the k-points, spin-polarised): 12 min on 16 vCPUs (AMD EPYC).", "r²SCAN+U single point with independent-particle optics (72 atoms, 54 k-points, 1 k-point for the optics, 149 empty bands, spin-polarised): 18 min on 16 vCPUs (AMD EPYC).", "Together these used 9.7 vCPU-hours."]}}